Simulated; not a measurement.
{"formula": "Ca4Ta6O19", "space_group": "I23", "property": "Seebeck coefficient against doping and temperature", "of": {"carriers": "electrons"}, "method": {"name": "Boltzmann equation at a constant relaxation time, on HSE06's bands with spin–orbit coupling, as our own script fitted them to its levels and r²SCAN's", "program": "The DFT code and BoltzTraP2 26.3.1", "known_error": "In our only tests with gaps over 1 eV in r²SCAN, on three oxides and TiCoSb, whose gaps reach 2.2 eV, it fell short of all 14 measured coefficients, typically by a third."}, "notes": ["BoltzTraP2 interpolated the bands from 33 k-points that symmetry leaves distinct, and misses further points near the edges by about 3 meV.", "Each mass is that of one parabolic band with as many electrons and the same conductivity or Seebeck coefficient.", "While one sign of carrier conducts, the coefficient depends on how the relaxation time changes with energy, and not on its length. The second set of values has scattering in proportion to the density of states, which in doped crystals missed measurements by more, nearly always falling short, and sometimes had the wrong sign.", "The highest power factor is sought among the dopings of 10¹⁷ to 10²¹ per cm³ that give the coefficient the carriers' own sign, and leave the Fermi level within 0.5 eV of the gap.", "Doping only moves the Fermi level in the static crystal's bands, which is crude at 10²¹ per cm³. Phonon drag and polarons are left out, and whether the crystal can be so doped or so heated isn't calculated.", "The remaining notes are on the crystal's structure and ground state.", "In a wide-gap oxide of Ti, V, Nb, Ta, Mo or W, the gap in r²SCAN is typically 0 to 15% below the measured edge of absorption, by our tests."], "structure": {"cell": {"a": 9.258}, "sites": [["Ca", "8c", 0.1408, 0.1408, 0.1408], ["Ta", "12e", 0.167, 0.5, 0], ["O", "2a", 0, 0, 0], ["O", "12d", 0.3621, 0, 0], ["O", "24f", 0.0239, 0.2866, 0.3278]], "relaxed_in": "r²SCAN", "starting_structure": "a calculated one from the Alexandria database"}, "values": {"net_doping_per_cm3": [1e+18, 1e+19, 1e+20, 1e+21], "seebeck_coefficient_microvolt_per_K": {"300 K": [-437, -244, -87, -22], "600 K": [-528, -332, -151, -42], "900 K": [-582, -385, -196, -58]}, "seebeck_coefficient_with_scattering_by_density_of_states_microvolt_per_K": {"300 K": [-386, -197, -56, -5], "600 K": [-476, -281, -107, -10], "900 K": [-527, -330, -145, -14]}, "conductivity_over_relaxation_time_1e18_per_ohm_m_s": {"300 K": [0.042, 0.42, 4.0, 29], "600 K": [0.04, 0.4, 3.8, 29], "900 K": [0.038, 0.38, 3.6, 27]}, "fermi_level_above_the_conduction_band_bottom_eV": {"300 K": [-0.07, 0.0, 0.11, 0.47], "600 K": [-0.19, -0.06, 0.09, 0.46], "900 K": [-0.33, -0.15, 0.06, 0.44]}, "conductivity_mass_in_electron_masses": {"300 K": [0.67, 0.67, 0.7, 0.97], "600 K": [0.7, 0.7, 0.73, 0.99], "900 K": [0.74, 0.75, 0.77, 1.0]}, "seebeck_mass_in_electron_masses": {"300 K": [0.64, 0.65, 0.66, 0.73], "600 K": [0.65, 0.66, 0.66, 0.7], "900 K": [0.66, 0.66, 0.67, 0.65]}, "highest_power_factor_over_relaxation_time_1e10_W_per_m_K2_s": {"300 K": 3.3, "600 K": 8.8, "900 K": 15}, "doping_at_that_power_factor_per_cm3": {"300 K": 5e+19, "600 K": 1e+20, "900 K": 2e+20}, "seebeck_coefficient_at_that_power_factor_microvolt_per_K": {"300 K": -131, "600 K": -141, "900 K": -144}, "gap_of_these_bands_eV": 4.34}, "ground_state": {"method": "r²SCAN", "program": "dft", "energy_above_hull_meV_per_atom": 117, "magnetic_order": "none"}, "notes_on_the_results": {"notes": ["The bands are r²SCAN's, corrected by a fit to HSE06's own levels at 33 k-points. Near the edges the fit misses a point that is left out of it by about 3 meV, on average.", "The bands have a gap of 4.34 eV, against a gap of 3.31 eV in r²SCAN with spin–orbit coupling.", "Within 0.3 eV of their bottom, the conduction bands have minima at Γ (one valley)."]}, "run_times": {"this_property": ["r²SCAN+SOC single point with band energies, 4 runs (29 atoms, 3×3×3 k-mesh): from 8 s (bands at 2 k-points) to 46 s (bands at 44 k-points) on 16 vCPUs, summing to 88 s.", "Gaussian-process model of a hybrid's correction to the bands, 3 runs: 1 to 2 s each on 4 vCPUs, summing to 4 s.", "HSE06+SOC single point with band energies, 4 runs (29 atoms, 2×2×2 k-mesh, light settings): from 61 s (bands at 6 k-points) to 4.1 min (bands at 9 k-points) on 32 vCPUs, summing to 9.4 min.", "BoltzTraP2, band interpolation and Boltzmann transport (29 atoms, 42 bands, 33 irreducible k-points): 7 s on 4 vCPUs (Intel Xeon).", "BoltzTraP2, band interpolation and search for valleys (29 atoms, 42 bands, 33 irreducible k-points): 2 s on 4 vCPUs (Intel Xeon).", "Together these used 5.4 vCPU-hours."]}}